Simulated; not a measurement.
{"formula": "Ba(O2)3", "space_group": "C2/c", "property": "surface energy and band edges", "of": {"face": "(1 0 0)", "termination": "O, with O at 0.46 Å and O at 1.58 Å beneath it as cut"}, "method": {"name": "r²SCAN on a slab", "program": "dft"}, "notes": ["The cut breaks 8.4 Ba–O (2.96 Å) bonds per nm², for the two new faces together.", "The slab is bare and stoichiometric. A learned potential (PET-OMat) chose its cut and starting positions, from which r²SCAN relaxed it, with its middle held.", "The remaining notes are on the crystal's structure and ground state.", "Where the moments lie on non-metals, the gap in r²SCAN can be far narrower than a hybrid functional's.", "r²SCAN can choose the wrong magnetic order, or give one to a crystal that really has none."], "caution": "Some of these results are doubtful; see the notes after them.", "values": {"surface_energy_J_per_m2": null, "ionisation_energy_eV": null, "electron_affinity_eV": null}, "structure": {"cell": {"a": 9.587, "b": 5.94, "c": 8.001, "beta": 91.49}, "sites": [["Ba", "4e", 0, 0.2202, 0.25], ["O", "8f", 0.0429, 0.4344, 0.9582], ["O", "8f", 0.1601, 0.0601, 0.533], ["O", "8f", 0.2083, 0.1531, 0.6643]], "relaxed_in": "r²SCAN", "starting_structure": "a calculated one from the Materials Project", "slab": {"atoms": 70, "thickness_A": 24.0, "surface_cell": {"a": 5.94, "b": 8.0, "gamma": 90.0}}}, "ground_state": {"method": "r²SCAN", "program": "dft", "energy_above_hull_meV_per_atom": 76, "magnetic_order": "ferromagnetic"}, "notes_on_the_results": {"notes": ["More than 3.5 Å below the face, neighbouring atoms move 1.7 Å against each other as the slab relaxes, so it may no longer be a piece of this crystal. So its figures are unreliable, and none is given as a value.", "The remaining notes are on the crystal's structure and ground state.", "Another structure of this formula, one from the Materials Project in space group Pbca, lies 5 meV per atom below the crystal."], "on_the_method": {"known_error": "None applies, since it gives no value."}}, "run_times": {"this_property": ["The learned potential PET-OMat, first guess at the structure, which DFT may not use (14 atoms): 15 s on 4 vCPUs (Intel Xeon).", "The learned potential PET-OMat, screening and relaxations of candidate slabs, 4 runs: from 2.5 min (at most 96 atoms, 1 face) to 13 min (at most 96 atoms, 15 faces) on 16 vCPUs (Intel Xeon), summing to 24 min.", "r²SCAN relaxation in a fixed cell, 13 runs (spin-polarised, cell with vacuum): from 10 min (42 atoms, 12 k-points, 13 steps) to 2.7 h (98 atoms, 20 k-points, 16 steps) on 16 vCPUs, summing to 16 h.", "r²SCAN relaxation in a fixed cell, 4 runs (spin-polarised, cell with vacuum): from 3.4 h (112 atoms, 21 k-points, 37 steps) to 5.5 h (112 atoms, 21 k-points, 29 steps) on 32 vCPUs (AMD EPYC), summing to 18 h.", "r²SCAN single point, 11 runs (spin-polarised): from 18 s (14 atoms, 140 k-points) to 40 min (112 atoms, 10 k-points, cell with vacuum) on 16 vCPUs, summing to 2.1 h.", "r²SCAN single point, 9 runs (spin-polarised, cell with vacuum): from 13 min (70 atoms, 40 k-points) to 2.3 h (112 atoms, 40 k-points) on 32 vCPUs, summing to 8.9 h.", "r²SCAN relaxation in a fixed cell, unconverged, 4 runs (70 atoms, spin-polarised, cell with vacuum): from 89 min (9 k-points, 50 steps) to 3.7 h (20 k-points, 50 steps) on 16 vCPUs (AMD EPYC), summing to 11 h.", "r²SCAN relaxation in a fixed cell, with its SCF unconverged (70 atoms, 9 k-points, spin-polarised, cell with vacuum, 4 steps): 26 min on 16 vCPUs (Intel Xeon).", "r²SCAN single point with band energies, 2 runs (spin-polarised, cell with vacuum): 20 min (98 atoms, 42 k-points, bands at 17 k-points) and 80 min (112 atoms, 40 k-points, bands at 22 k-points) on 32 vCPUs (AMD EPYC).", "r²SCAN single point with band energies, 2 runs (14 atoms, bands at 1 k-point, spin-polarised): 11 s (36 k-points) and 17 s (75 k-points) on 4 vCPUs (AMD EPYC).", "HSE06 single point with band energies (14 atoms, 36 k-points, bands at 4 k-points, spin-polarised): 2.0 min on 16 vCPUs (AMD EPYC).", "HSE06 single point, unfinished (70 atoms, 8 k-points, spin-polarised, cell with vacuum): 5.1 h on 32 vCPUs (AMD EPYC).", "Together these used 1563 vCPU-hours.", "These runs were for 6 cuts of its faces together."]}}